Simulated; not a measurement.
{"capacitor": "A film of wurtzite Al₀.₆₇Sc₀.₃₃N (0001), 8 cation planes thick, at the polar bulk's lattice, between Ti-ended TiN(111) electrodes, with 2/3 N added for each outermost cation at the top face", "model": "It's a periodic stack at 0 K, which starts as one domain with abrupt, coherent interfaces, though the search may move their outermost anions. One slab of the electrode joins the film's top to the next image's bottom, which shorts the capacitor. The cell's area is 27.6 Å², each plane has 3 of the film's cations, and the electrodes are strained onto it. The alloy is one ordered arrangement, with the same composition in every layer, and its rarer cations in zigzag chains of neighbours across the film, so its gap can differ from a random alloy's. Unless a change is named, the film starts stoichiometric, in whole bilayers. Polarisation is counted from the flat, layered form's, so it points to the metal-polar face.", "method": "Plane-wave PAW DFT in VASP 6.6.1 at 520 eV, with 6 irreducible k-points, Gaussian smearing of 0.15 eV and no spin. For each face the learned potential PET-MAD proposed structures, from a basin-hopping search of the registry and the outermost atoms' places, at one orientation of the electrode. Where it found several low ones, they were ranked by three DFT steps each, in a film of 6 cation planes whose middle was held as in the bulk. The whole stack's atoms and its third cell vector were then relaxed in r²SCAN+rVV10, with PET-MAD proposing the steps. Every other method is a single point on that structure. A barrier is the distance from the Fermi level to the film's band edge, extrapolated to its outermost cations along the straight line of the electrostatic potential at its middle's atoms, whose slope is the field. In a polar (001) fluorite that line is fitted with a tail from each face, which falls to 31% a plane, so its field is the one that the middle would have without the faces' distortions. r²SCAN+rVV10's edges are those of a crystal that repeats the film's middle, on a Γ-centred mesh and without spin–orbit coupling. Each other method's edges are those, moved by its difference from r²SCAN+rVV10 in the bulk. r²SCAN+rVV10, PBEsol, LDA and RPBE, whose gaps are too small, are each self-consistent in the whole stack, as is TASK, whose gap is wider. The values with HSE06's edges keep r²SCAN+rVV10's potential and Fermi level in the stack. The polarisation is the Berry phase of the crystal that repeats the middle, and the displacement field adds the electrons' response to the film's field, by PBEsol's optical permittivity. A layer's offset is null where it lacks a fifth or more of the bulk's anions. A contact is a pair within 1.2 times the sum of its covalent radii, and isn't a bond where anions lie between two metals.", "known_errors": "These ideal interfaces miss our marks against measured ones, which are rough, oxidised and full of defects. Our 52 barriers with HSE06's edges are a mean of 0.6 eV (28%) off, counting three that we couldn't calculate as wholly wrong, and their changes between electrodes 0.47 eV (94%), with 71% of signs right. In GaN the Fermi level always came out too near the valence band, by up to 1.2 eV. In our own tests, HSE06 in the whole stack differed from its edges alone by a mean of 0.15 eV, and by up to 0.7 (25%). An electrode twice as thick moved two stacks' barriers by up to 0.07 eV (3%), and Quantum ESPRESSO matched VASP's PBEsol barriers to a mean of 0.01 eV (under 1%). The barriers' changes on switching also miss our mark. Eight are a mean of 0.7 eV (130%) from measured ones, which is worse than guessing no change. SrRuO₃'s screening length on BaTiO₃ is 2.1 and 3.4 times two measured ones. An electrode twice as thick moved two stacks' changes by 0.05 eV (14 and 10%). The four built-in voltages that we checked against measurements were a mean of 1.3 V (about 190%) off, and two had the wrong sign. These energies have no measured values to be checked against. Faces of nearly the same energy can have very different barriers, and the search can miss a lower one. Between HfO₂, Hf₀.₅Zr₀.₅O₂ and ZrO₂ on one electrode, beyond the usual shift between those films, 30% of the barriers differed by over 0.25 eV (14% of their mean), and the worst by 2.5 eV, which can reverse the change on switching. So such a difference may come from the face that was found, and not from the film or electrode.", "doubts": ["The electrode is strained by up to 5.6%."], "the_film's_bulk": {"lattice": "stress-free", "atoms_in_its_cell": 12, "that_cell's_r²SCAN+rVV10_edges_A": [5.636, 5.657, 4.96], "angles_deg": [90.0, 90.0, 119.9], "gaps_eV": {"r²SCAN+rVV10": 3.28, "PBEsol": 2.8, "LDA": 2.75, "RPBE": 2.94, "TASK": 3.93, "HSE06": 4.2}, "the_polar_phase's_r²SCAN+rVV10_polarisation_across_the_film_uC_per_cm2": 106.3, "its_PBEsol_optical_permittivity": 5.7}, "the_electrodes": {"crystal": "rock-salt TiN", "face": "Ti-ended TiN(111)", "r²SCAN+rVV10_bulk_a_b_c_A": [4.222, 4.222, 4.222], "principal_strains_to_fit_the_film_percent": [-5.1, -5.6], "atomic_planes": 7, "atoms_in_its_first_plane": {"Ti": 4}}, "on_switching": {"about": "Each polarity has its own lowest interfaces, so these include any change in their bonding or registry, which a real electrode may not follow. The effective screening length is ε₀ times the barrier's change over the displacement field's, and is negative where that bonding outweighs the imperfect screening.", "the_bottom_electrode": {"electron_barrier_with_the_polarisation_pointing_away_less_towards_it_eV": {"r²SCAN+rVV10": -1.08, "PBEsol": -0.95, "LDA": -0.92, "RPBE": -0.99, "TASK": -1.21, "the_methods_agree_in_sign": "yes", "PBEsol_on_a_finer_k-mesh": -0.97}, "r²SCAN+rVV10_effective_screening_length_A": -0.043}, "the_top_electrode": {"electron_barrier_with_the_polarisation_pointing_away_less_towards_it_eV": {"r²SCAN+rVV10": 0.1, "PBEsol": 0.15, "LDA": 0.18, "RPBE": 0.14, "TASK": 0.1, "the_methods_agree_in_sign": "yes", "PBEsol_on_a_finer_k-mesh": 0.15}, "r²SCAN+rVV10_effective_screening_length_A": 0.004}, "built-in_voltage_as_the_top's_electron_barrier_less_the_bottom's_interpolated_to_no_displacement_field_V": {"the_methods_agree_in_sign": "yes"}, "mean_of_the_two_electron_barriers_upwards_less_downwards_eV": {"r²SCAN+rVV10": -0.59, "PBEsol": -0.55, "LDA": -0.55, "RPBE": -0.56, "TASK": -0.66, "the_methods_agree_in_sign": "yes"}, "energy_polarised_upwards_less_downwards_J_per_m2": {"r²SCAN+rVV10": -1.71, "PBEsol": -1.88, "LDA": -2.24, "RPBE": -0.95, "the_methods_agree_in_sign": "yes", "PBEsol_on_a_finer_k-mesh": -1.88}, "r²SCAN+rVV10_voltage_on_the_top_electrode_that_would_make_both_equally_stable_to_first_order_V": 0.77}, "what_the_change_does": {"about": "These are against the same capacitor with no change. The changed face was searched afresh, so they include any change in its reconstruction or registry, which can outweigh a small change's own effect. The N comes from N₂ at 0 K, with no zero-point energy or correction of the molecule's binding.", "without_the_change": "It stays polar, with 106% of the bulk's polarisation across its middle.", "polarised_upwards": {"outcome": "It stays polar, with 105% of the bulk's polarisation across its middle.", "shift_of_the_top's_electron_barrier_eV": {"the_methods_agree_in_sign": "too close to tell"}, "energy_of_the_change_eV_for_each_atom_added": {"r²SCAN+rVV10": -2.84, "PBEsol": -2.52, "LDA": -2.91, "RPBE": -1.98, "the_methods_agree_in_sign": "yes", "PBEsol_on_a_finer_k-mesh": -2.51}}, "polarised_downwards": {"outcome": "It stays polar, with 101% of the bulk's polarisation across its middle.", "shift_of_the_top's_electron_barrier_eV": {"r²SCAN+rVV10": 1.12, "PBEsol": 1.05, "LDA": 1.06, "RPBE": 1.07, "TASK": 1.24, "the_methods_agree_in_sign": "yes"}, "energy_of_the_change_eV_for_each_atom_added": {"r²SCAN+rVV10": -1.37, "PBEsol": -0.9, "LDA": -0.98, "RPBE": -1.16, "the_methods_agree_in_sign": "yes", "PBEsol_on_a_finer_k-mesh": -0.88}}}, "polarised_upwards": {"outcome": "It stays polar, with 105% of the bulk's polarisation across its middle.", "between_the_outermost_cation_planes_A": 17.49, "barriers_at_the_bottom_and_top_eV": {"HSE06's edges on r²SCAN+rVV10's line-up": {"for_electrons": [0.96, 2.1], "for_holes": [3.29, 2.15]}, "r²SCAN+rVV10": {"for_electrons": [0.62, 1.76], "for_holes": [2.72, 1.57]}, "PBEsol": {"for_electrons": [0.45, 1.47], "for_holes": [2.4, 1.38]}, "LDA": {"for_electrons": [0.43, 1.42], "for_holes": [2.37, 1.38]}, "RPBE": {"for_electrons": [0.53, 1.57], "for_holes": [2.46, 1.42]}, "TASK": {"for_electrons": [0.86, 2.14], "for_holes": [3.12, 1.84]}, "PBEsol_on_a_finer_k-mesh": {"for_electrons": [0.44, 1.47], "for_holes": [2.41, 1.38]}}, "r²SCAN+rVV10_in_the_middle": {"upward_polarisation_of_its_structure_at_no_field_uC_per_cm2": 111.7, "upward_displacement_field_uC_per_cm2": 115.0, "strain_across_the_film_percent": 0.7}, "r²SCAN+rVV10_cation_planes_from_the_bottom": {"height_A": [0.0, 2.47, 4.96, 7.46, 9.96, 12.44, 14.95, 17.49], "cations'_offset_above_their_layer's_anions_A": [0.63, 0.52, 0.53, 0.54, 0.53, 0.53, 0.54, 0.57], "that_offset_in_the_bulk_A": [0.5, 0.5, 0.5, 0.5, 0.5, 0.5, 0.5, 0.5], "states_at_the_Fermi_level_per_eV_and_cation": [0.07, 0.0076, 0.00087, 9.6e-05, 9.7e-05, 0.00033, 0.0047, 0.029], "cations'_mean_Bader_charge_e": [2.14, 2.23, 2.23, 2.23, 2.22, 2.23, 2.23, 2.2]}, "r²SCAN+rVV10_interfaces": {"bottom": {"outermost_cations_to_the_electrode's_first_plane_A": 2.46, "that_plane's_buckling_A": 0.08, "outermost_non-metals'_heights_beyond_those_cations_A": {"N": [0.2, 0.83, 0.86]}, "contacts_from_the_film_to_the_electrode": [{"pair": "N–Ti", "per_nm2": 25.3, "shortest_and_mean_A": [2.22, 2.3]}, {"pair": "Al–Ti", "per_nm2": 14.5, "shortest_and_mean_A": [2.63, 2.87]}, {"pair": "Sc–Ti", "per_nm2": 14.5, "shortest_and_mean_A": [2.69, 3.18]}], "Bader_charge_of_the_electrode's_nearer_half_e_per_nm2": 5.88, "outermost_non-metals'_mean_Bader_charges_e": {"N": -2.18}, "search": "Of 192 structures relaxed on PET-MAD, no other was distinct and low enough to try in DFT."}, "top": {"outermost_cations_to_the_electrode's_first_plane_A": 2.96, "that_plane's_buckling_A": 0.17, "outermost_non-metals'_heights_beyond_those_cations_A": {"N": [-0.67, -0.65, -0.38, 1.74, 1.78]}, "contacts_from_the_film_to_the_electrode": [{"pair": "N–Ti", "per_nm2": 21.7, "shortest_and_mean_A": [1.95, 2.0]}, {"pair": "Al–Ti", "per_nm2": 10.9, "shortest_and_mean_A": [3.11, 3.22]}, {"pair": "Sc–Ti", "per_nm2": 10.9, "shortest_and_mean_A": [3.2, 3.37]}], "Bader_charge_of_the_electrode's_nearer_half_e_per_nm2": 7.73, "outermost_non-metals'_mean_Bader_charges_e": {"N": -2.04}, "search": "PET-MAD relaxed 192 structures, and DFT tried 4. In J/m² over the chosen one they had 0.03, 0.17, 0.00, 0.09 in r²SCAN+rVV10, roughly, and -0.11, -0.08, 0.00, 0.07 on PET-MAD."}}, "r²SCAN+rVV10_structure": {"formula": "N38Sc8Al16Ti16", "cell_A": [[5.636, 0.0, 0.0], [-2.818, 4.905, 0.0], [2.76, 1.077, 30.406]], "atoms_x_y_z_A": "Ti 0.33 0.80 -4.91; Ti 3.14 0.80 -4.91; Ti 1.73 3.26 -4.90; Ti -1.08 3.27 -4.90; N 4.54 1.63 -3.69; N 3.14 4.11 -3.68; N 0.31 4.07 -3.66; N 1.75 1.62 -3.64; Ti 1.72 4.90 -2.49; Ti 0.32 2.42 -2.48; Ti 3.16 2.51 -2.47; Ti -1.07 4.89 -2.41; N 1.71 3.11 -0.86; N 4.54 1.79 -0.83; N 1.97 0.01 -0.20; Al -0.04 3.24 0.00; Al 2.79 1.67 0.00; Sc 5.54 0.00 0.01; N 0.14 3.08 1.84; N 2.95 1.85 1.84; N 5.49 0.01 2.16; Sc 1.97 0.01 2.34; Al -0.94 1.70 2.53; Al 1.88 3.23 2.53; N -1.02 1.81 4.39; N 1.80 3.12 4.39; N 2.06 0.01 4.50; Sc 5.61 0.01 4.87; Al 0.03 3.25 5.00; Al 2.85 1.68 5.00; N 0.10 3.15 6.87; N 2.92 1.79 6.87; N 5.51 0.01 7.03; Sc 1.96 0.01 7.43; Al -0.93 1.69 7.48; Al 1.88 3.24 7.48; N -1.01 1.80 9.35; N 1.81 3.14 9.35; N 2.04 0.02 9.57; Sc 5.57 0.02 9.91; Al 0.03 3.23 9.98; Al 2.85 1.70 9.98; N 0.11 3.13 11.86; N 2.93 1.81 11.86; N 5.50 0.02 12.03; Sc 1.95 0.02 12.36; Al -0.93 1.69 12.48; Al 1.89 3.24 12.48; N -1.00 1.78 14.36; N 1.82 3.15 14.36; N 2.03 0.01 14.48; Sc 5.61 0.02 14.92; Al 0.03 3.26 14.95; Al 2.84 1.67 14.96; N 0.09 3.18 16.82; N 2.90 1.74 16.84; N 5.50 0.02 17.11; Al 1.87 3.19 17.45; Al -0.96 1.75 17.47; Sc -0.88 4.89 17.55; N -1.16 2.56 19.23; N 1.68 2.64 19.27; Ti 3.11 3.51 20.36; Ti 0.26 3.52 20.40; Ti 4.50 1.09 20.50; Ti 1.68 1.12 20.53; N 1.68 4.32 21.67; N -1.14 4.33 21.68; N 0.26 1.89 21.69; N 3.10 1.90 21.69; Ti 1.68 2.71 22.92; Ti -1.14 2.71 22.92; Ti 0.26 0.23 22.94; Ti 3.09 0.23 22.94; N 4.50 1.07 24.21; N 3.09 3.52 24.22; N 1.68 1.07 24.22; N 0.26 3.52 24.22"}}, "polarised_downwards": {"outcome": "It stays polar, with 101% of the bulk's polarisation across its middle.", "between_the_outermost_cation_planes_A": 17.37, "barriers_at_the_bottom_and_top_eV": {"HSE06's edges on r²SCAN+rVV10's line-up": {"for_electrons": [2.04, 2.2], "for_holes": [2.22, 2.06]}, "r²SCAN+rVV10": {"for_electrons": [1.71, 1.86], "for_holes": [1.64, 1.49]}, "PBEsol": {"for_electrons": [1.4, 1.62], "for_holes": [1.46, 1.25]}, "LDA": {"for_electrons": [1.35, 1.6], "for_holes": [1.47, 1.22]}, "RPBE": {"for_electrons": [1.52, 1.71], "for_holes": [1.49, 1.3]}, "TASK": {"for_electrons": [2.08, 2.24], "for_holes": [1.92, 1.76]}, "PBEsol_on_a_finer_k-mesh": {"for_electrons": [1.41, 1.62], "for_holes": [1.46, 1.24]}}, "r²SCAN+rVV10_in_the_middle": {"upward_polarisation_of_its_structure_at_no_field_uC_per_cm2": -106.9, "upward_displacement_field_uC_per_cm2": -106.4, "strain_across_the_film_percent": 0.1}, "r²SCAN+rVV10_cation_planes_from_the_bottom": {"height_A": [0.0, 2.49, 4.96, 7.45, 9.93, 12.41, 14.92, 17.37], "cations'_offset_above_their_layer's_anions_A": [-0.53, -0.5, -0.5, -0.5, -0.51, -0.51, -0.5, -0.5], "that_offset_in_the_bulk_A": [-0.5, -0.5, -0.5, -0.5, -0.5, -0.5, -0.5, -0.5], "states_at_the_Fermi_level_per_eV_and_cation": [0.042, 0.011, 0.0017, 0.00035, 5.9e-05, 4.2e-05, 0.00038, 0.0034], "cations'_mean_Bader_charge_e": [1.76, 2.22, 2.23, 2.23, 2.22, 2.22, 2.23, 2.22]}, "r²SCAN+rVV10_interfaces": {"bottom": {"outermost_cations_to_the_electrode's_first_plane_A": 2.59, "that_plane's_buckling_A": 0.24, "outermost_non-metals'_heights_beyond_those_cations_A": {"N": [-0.55, -0.55, -0.48]}, "contacts_from_the_film_to_the_electrode": [{"pair": "Sc–Ti", "per_nm2": 25.3, "shortest_and_mean_A": [2.78, 3.68]}, {"pair": "Al–Ti", "per_nm2": 21.7, "shortest_and_mean_A": [2.97, 3.0]}], "Bader_charge_of_the_electrode's_nearer_half_e_per_nm2": 0.2, "outermost_non-metals'_mean_Bader_charges_e": {"N": -2.23}, "search": "PET-MAD relaxed 192 structures, and DFT tried 4. In J/m² over the chosen one they had 0.00, 0.58, 0.59, 0.72 in r²SCAN+rVV10, roughly, and 0.00, 0.15, 0.19, 0.21 on PET-MAD."}, "top": {"outermost_cations_to_the_electrode's_first_plane_A": 3.99, "that_plane's_buckling_A": 2.69, "outermost_non-metals'_heights_beyond_those_cations_A": {"N": [0.06, 0.71, 0.73, 3.28, 3.38]}, "contacts_from_the_film_to_the_electrode": [{"pair": "N–Ti", "per_nm2": 36.2, "shortest_and_mean_A": [1.94, 2.04]}, {"pair": "Al–Ti", "per_nm2": 7.2, "shortest_and_mean_A": [2.54, 2.87]}, {"pair": "Sc–Ti", "per_nm2": 3.6, "shortest_and_mean_A": [3.04, 3.04]}], "Bader_charge_of_the_electrode's_nearer_half_e_per_nm2": 15.09, "outermost_non-metals'_mean_Bader_charges_e": {"N": -1.89}, "search": "PET-MAD relaxed 192 structures, and DFT tried 4. In J/m² over the chosen one they had 0.00, 0.08, 0.21, 0.20 in r²SCAN+rVV10, roughly, and 0.00, 0.02, 0.05, 0.07 on PET-MAD."}}, "r²SCAN+rVV10_structure": {"formula": "N38Sc8Al16Ti16", "cell_A": [[5.636, 0.0, 0.0], [-2.818, 4.905, 0.0], [-1.198, 2.121, 32.007]], "atoms_x_y_z_A": "N 0.90 0.02 -6.33; N 2.32 2.47 -6.32; N -0.51 2.47 -6.32; N 3.72 0.02 -6.31; Ti 2.31 0.84 -5.04; Ti 3.72 3.29 -5.04; Ti 0.90 3.28 -5.04; Ti 5.14 0.84 -5.03; N 3.73 1.68 -3.80; N -0.53 4.11 -3.79; N 0.91 1.65 -3.79; N 2.33 4.10 -3.79; Ti 3.72 0.02 -2.74; Ti 2.32 2.45 -2.56; Ti -0.48 2.50 -2.55; Ti 0.86 0.03 -2.50; Al -1.86 3.28 -0.02; Al 0.95 1.67 -0.02; Sc 3.74 0.02 0.04; N 0.21 0.02 0.48; N 2.73 1.83 0.55; N -0.09 3.12 0.55; Al 2.81 1.71 2.44; Al -0.01 3.24 2.44; Sc 0.08 0.02 2.59; N 3.60 0.02 2.84; N -1.78 3.13 3.06; N 1.04 1.82 3.06; Al 3.77 3.24 4.94; Al 0.96 1.71 4.94; Sc 3.68 0.02 5.02; N 0.14 0.02 5.33; N 2.73 1.81 5.54; N -0.09 3.15 5.54; Al -0.01 3.25 7.41; Al 2.81 1.71 7.42; Sc 0.07 0.03 7.51; N 3.61 0.02 7.82; N -1.79 3.15 8.02; N 1.03 1.81 8.02; Al -1.87 3.25 9.90; Al 0.95 1.71 9.90; Sc 3.68 0.02 9.98; N 0.14 0.03 10.29; N 2.73 1.80 10.49; N -0.09 3.15 10.52; Al 2.81 1.70 12.38; Al -0.01 3.26 12.41; Sc 0.05 0.03 12.45; N 3.62 0.04 12.83; N -1.81 3.16 12.97; N 1.03 1.79 12.97; Al 3.75 3.27 14.84; Al 0.97 1.70 14.84; Sc 3.73 0.09 15.07; N 0.21 0.04 15.36; N -0.10 3.13 15.37; N 2.69 1.90 15.52; Al 0.04 3.29 17.18; Al 2.81 1.66 17.41; N 3.68 0.01 17.43; Sc -2.73 4.81 17.52; N 0.97 1.85 18.08; N -1.65 2.99 18.09; Ti -0.41 2.21 19.43; N 5.22 0.69 20.65; N -0.25 3.62 20.75; Ti 1.09 4.58 21.93; Ti -1.69 4.57 21.94; Ti -0.29 2.14 22.13; N 2.52 0.50 23.07; N -1.71 2.97 23.14; N 1.13 2.97 23.16; N 5.35 0.47 23.22; Ti 1.15 1.33 24.37; Ti 3.91 1.33 24.38; Ti 2.53 3.75 24.38; Ti -0.29 3.78 24.45"}}, "notes_on_the_results": {"doubts": ["With the film polarised downwards, the top electrode's plane 1, counted from the film, rearranged, with atoms 1.6 Å (rms) from its crystal's sites."]}, "run_times": ["r²SCAN+rVV10 relaxation of the film's bulk crystal in VASP (12 atoms): 1,844 s on 32 vCPUs (AMD EPYC).", "r²SCAN+rVV10, PBEsol, LDA, RPBE, TASK band edges of the film's bulk crystal in VASP (12 atoms): 82 s on 32 vCPUs (Intel Xeon).", "HSE06 band edges of the film's bulk crystal in VASP (12 atoms): 927 s on 32 vCPUs (AMD EPYC).", "r²SCAN+rVV10 Berry phases and PBEsol optical permittivity of the film's bulk crystal in VASP (12 atoms): 672 s on 32 vCPUs (AMD EPYC).", "r²SCAN+rVV10 relaxation of an electrode's bulk crystal in VASP (8 atoms): 752 s on 16 vCPUs (AMD EPYC).", "r²SCAN+rVV10 relaxation and single points of a molecule in VASP (2 atoms): 178 s on 16 vCPUs (AMD EPYC).", "search for an interface's structure with the learned potential PET-MAD, 4 runs (52 to 54 atoms): 140 to 244 s each on 32 vCPUs (Intel Xeon).", "first relaxation of a capacitor with the learned potential PET-MAD, 15 runs (64 to 78 atoms): 11 to 21 s each on 8 vCPUs (AMD EPYC, Intel Xeon).", "r²SCAN+rVV10 relaxation of a capacitor in VASP, with steps from PET-MAD, 15 runs (64 to 78 atoms): 715 to 2,202 s each on 32 vCPUs (AMD EPYC, Intel Xeon).", "r²SCAN+rVV10 single point of a capacitor in VASP, with Bader charges by critic2, 3 runs (76 to 78 atoms): 509 to 646 s each on 32 vCPUs (AMD EPYC, Intel Xeon).", "PBEsol, LDA, RPBE single points of a capacitor in VASP, 3 runs (76 to 78 atoms): 489 to 615 s each on 32 vCPUs (AMD EPYC).", "PBEsol single point of a capacitor in VASP, 3 runs (76 to 78 atoms): 369 to 532 s each on 32 vCPUs (AMD EPYC).", "r²SCAN+rVV10 single point of a capacitor with spin in VASP, 3 runs (76 to 78 atoms): 1,182 to 1,514 s each on 32 vCPUs (AMD EPYC).", "TASK single point of a capacitor in VASP, 3 runs (76 to 78 atoms): 473 to 723 s each on 32 vCPUs (AMD EPYC, Intel Xeon).", "r²SCAN+rVV10 band edges and Berry phase of a crystal that repeats the film's middle in VASP, 3 runs (12 atoms): 86 to 105 s each on 32 vCPUs (AMD EPYC)."]}